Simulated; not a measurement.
{"formula": "Zr10AlSnSb4", "space_group": "I422", "property": "Bader charges", "method": {"name": "r²SCAN, with Bader's analysis of the density", "program": "our DFT code", "known_error": "In our tests on over 100 crystals, our DFT code's and VASP's mean charges of an element differed by 0.01 e in the median, and by about 0.3 e at most, in perchlorates, where our DFT code's match a calculation with all the electrons."}, "notes": ["Sites are numbered by element in the order of the structure's list, and are given only where an element's atoms differ by 0.05 e or more.", "A Bader charge is not an oxidation state: in a salt it's usually smaller, and in an alloy it also counts how the atoms share the space.", "Our own script averages the atoms' charges, and gives any maximum of the density on a bond between two like atoms of a non-metal or metalloid to those atoms.", "Electrons between the atoms, as in an electride, count as an atom's unless the density has a maximum there.", "The values leave out spin–orbit coupling."], "values": {"mean_charges_e": {"Zr": 0.96, "Al": -0.85, "Sn": -1.91, "Sb": -1.71}, "charges_of_unlike_sites_e": {"Zr1": 0.84, "Zr2": 0.99}, "mean_basin_volumes_Å3": {"Zr": 17.9, "Al": 19.9, "Sn": 28.7, "Sb": 30.6}}, "structure": {"cell": {"a": 11.191, "c": 5.595}, "sites": [["Zr", "4c", 0, 0.5, 0], ["Zr", "16k", 0.077, 0.2179, 0.2425], ["Al", "2a", 0, 0, 0], ["Sn", "2b", 0, 0, 0.5], ["Sb", "8j", 0.1631, 0.6631, 0.25]], "relaxed_in": "r²SCAN", "starting_structure": "a calculated one, made by putting other elements into a structure from the Materials Project or the Crystallography Open Database and relaxing it with the learned potential PET-OMat"}, "ground_state": {"method": "r²SCAN", "program": "our DFT code", "energy_above_hull_meV_per_atom": 0, "magnetic_order": "none"}, "run_times": {"this_property": ["Our DFT code, r²SCAN single point with Bader charges (16 atoms, 320 k-points): 26 s on 16 vCPUs (AMD EPYC)."]}}